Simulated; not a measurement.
{"formula": "Mg2Ru12P7", "space_group": "P-6", "property": "electric field gradients and quadrupole couplings", "method": {"name": "r²SCAN", "program": "dft", "known_error": "In our tests on 74 crystals, 83 quadrupole couplings of various elements lay typically 10% from the measured ones, and within 25% four times in five, though small ones can be far off."}, "notes": ["The gradients are for atoms at rest. Vzz is the tensor's principal value of largest size. A coupling is the size of eQVzz/h, for the isotope's tabulated quadrupole moment Q (Stone, IAEA, INDC(NDS)-0833, 2021). A site's number counts its element's sites in the structure's order."], "caution": "Some of these results are doubtful; see the notes after them.", "values": {"sites": {"Mg1": {"Vzz_1e21_V_per_m2": -1.16, "asymmetry": 0.0, "Vzz_axis": "along c", "isotope": "25Mg", "quadrupole_coupling_size_MHz": 5.57, "highest_NQR_line_MHz": 1.67}, "Mg2": {"Vzz_1e21_V_per_m2": -1.32, "asymmetry": 0.0, "Vzz_axis": "along c", "isotope": "25Mg", "quadrupole_coupling_size_MHz": 6.34, "highest_NQR_line_MHz": 1.9}, "Ru1": {"Vzz_1e21_V_per_m2": 8.24, "asymmetry": 0.05, "isotope": "101Ru", "quadrupole_coupling_size_MHz": 91.7, "highest_NQR_line_MHz": 27.5}, "Ru2": {"Vzz_1e21_V_per_m2": 2.5, "asymmetry": 0.89, "isotope": "101Ru", "quadrupole_coupling_size_MHz": 27.8, "highest_NQR_line_MHz": 7.47}, "Ru3": {"Vzz_1e21_V_per_m2": 10.2, "asymmetry": 0.0, "isotope": "101Ru", "quadrupole_coupling_size_MHz": 114, "highest_NQR_line_MHz": 34.1}, "Ru4": {"Vzz_1e21_V_per_m2": 3.59, "asymmetry": 0.69, "isotope": "101Ru", "quadrupole_coupling_size_MHz": 39.9, "highest_NQR_line_MHz": 11.1}, "P1": {"Vzz_1e21_V_per_m2": 6.93, "asymmetry": 0.0}, "P2": {"Vzz_1e21_V_per_m2": 2.9, "asymmetry": 0.96}, "P3": {"Vzz_1e21_V_per_m2": -2.79, "asymmetry": 0.14}}}, "structure": {"cell": {"a": 9.397, "c": 3.798}, "sites": [["Mg", "1a", 0, 0, 0], ["Mg", "1d", "1/3", "2/3", 0.5], ["Ru", "3j", 0.1238, 0.4256, 0], ["Ru", "3j", 0.3971, 0.1967, 0], ["Ru", "3k", 0.0337, 0.793, 0.5], ["Ru", "3k", 0.5411, 0.4539, 0.5], ["P", "1e", "2/3", "1/3", 0], ["P", "3j", 0.0596, 0.6359, 0], ["P", "3k", 0.2772, 0.0297, 0.5]], "relaxed_in": "r²SCAN", "starting_structure": "a calculated one from the Alexandria database"}, "ground_state": {"method": "r²SCAN", "program": "dft", "energy_above_hull_meV_per_atom": 7, "magnetic_order": "none"}, "notes_on_the_results": {"notes": ["At Ru1, Ru2, Ru3, Ru4, P1, P2 and P3, a coarser mesh of k-points may change the gradient by up to a quarter, or by 0.04 × 10²¹ V/m² where it is small.", "Where the asymmetry is near 1, Vzz's sign and axis say little.", "The remaining notes are on the crystal's structure and ground state.", "Started from a learned potential's guess instead, DFT relaxes the crystal into another form, with space group P-6 and 13.88 Å³ per atom, which is 7 meV per atom lower.", "The crystal lies 7 meV per atom above another structure of this formula, one from Alexandria in space group P-6 too but with its atoms arranged differently."]}, "run_times": {"this_property": ["r²SCAN single point with electric field gradients, 2 runs (21 atoms): 22 s (351 k-points) and 34 s (833 k-points) on 16 vCPUs (AMD EPYC)."]}}